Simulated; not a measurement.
{"subject": "Diffusion of one Al adatom at an A step (with a square microfacet) of Ag(111)", "series": ["Adatoms at an A step (with a square microfacet) of Ag(111), in which the adatom changes", "Al adatoms at an A step (with a square microfacet) of metals' close-packed faces, in which the substrate's metal changes"], "substrate": "The cell has Ag₈₀ and one adatom, in 11.53 × 11.89 Å at 90°, and is 24.9 Å high. It was cut from the fcc crystal (a = 4.077 Å in r²SCAN+rVV10), with close-packed rows along x, and its lowest 40 atoms are held. The slab is the vicinal (3 2 2) face, whose straight steps have no kinks and lie only four or five rows apart. The clean slab was relaxed in each semilocal method, also from one random shake, which found nothing lower by over 0.02 eV. No other reconstruction was tried, whatever the real face does.", "method": {"r²SCAN+rVV10": "Plane-wave PAW in the DFT code, with a cutoff of 450 eV (the middle of a smooth one), 3 × 3 k-points centred on Γ, Gaussian smearing of 0.15 eV extrapolated to zero, and a dipole correction. Sites and saddles were run without spin, unless a test of each found a lower magnetic state. Each site and saddle is converged to 0.03 eV/Å on DFT's own forces, and each saddle's DFT curvature along its path is negative or nearly zero, unless a doubt says otherwise. Forces had an SCF tolerance of 1e-6 eV an atom, which is looser than the default. Each energy had the default, and the program's search for lower electronic states.", "PBEsol": "Converged in the same way at its own lattice constant (-0.6%), with a cutoff of 420 eV. Its points began at r²SCAN+rVV10's, and it had no search of its own for other sites or paths.", "RPBE": "Converged in the same way at its own lattice constant (+3.3%), with a cutoff of 420 eV. r²SCAN+rVV10's points didn't give its barriers, so it had a search of its own, from those paths.", "search": "The learned potential PET-MAD-S v1.6.0, corrected to this case's 35 r²SCAN+rVV10 points, proposed the structures. From 19 unlike places it found 7 sites and traced 5 paths between sites, and 3 exchanges with one surface atom, of which DFT followed the lowest if it came within about 0.6 eV of the hops. Every energy here is DFT's, but which sites a saddle joins, and the stability of each point in other directions, rest on that corrected potential.", "left_out": "The energies have no zero-point or thermal part, and no spin–orbit coupling. The cell is neutral, and the surface has no defects but those named."}, "known_errors": ["Against 5 measured barriers along steps, r²SCAN+rVV10's median error is 35% (0.27 eV), and against 10 measured Ehrlich–Schwoebel barriers it is 0.15 eV (120% of their mean size), with 0.68 eV the worst. PBEsol's are 39% and 136%, and RPBE's 30% and 98%. Always guessing the median measured value would err by 18% and 0.05 eV (44%), so both miss our marks. It was noticed afterwards that one measured descent probably counts from a trap at the step's brink. Counted so, r²SCAN+rVV10's median error falls to 0.10 eV (85%), which still misses. Real steps have kinks, at which descent can be easier. On flat faces, mostly of metals, r²SCAN+rVV10's barriers have a median error of 26% against 87 measurements, which misses our mark of 20%.", "Against 26 measured adsorption energies of metal atoms, nearly all on metals, r²SCAN+rVV10's median error is 26% (0.53 eV; always guessing the measured median gives 15%), and it binds too strongly in 21. That misses our mark of 10%.", "A harder search from other starts, begun on another potential, was made for 7 random cases of this sort (1 slower one had not ended, and may do worse). It changed none of 27 barriers by over 0.03 eV, and 1 more had a value in only one of the searches. Rearranged structures are only met by chance, and it met one over 0.1 eV below the usual search's lowest in none of those cases.", "In 4 random cases at steps, one more layer with a finer k-mesh and more vacuum changed barriers by a mean of 0.02 eV (4% of their mean size) and at most 0.05 eV, and adsorption energies by a mean of 0.01 eV (1% or less of their mean size) and at most 0.01 eV. It changed one case's Ehrlich–Schwoebel barriers by more, from +0.09 to -0.06 eV by a hop, and from -0.07 to -0.16 by exchange. Wider terraces weren't tried. "], "meanings": "An adsorption energy is from the clean slab and the free atom, and is negative where the atom binds. The terrace's hop runs along the step, between the first and second rows behind the edge's own. A barrier for descending counts from the lowest site at the brink, or from the terrace's if the brink has none. An Ehrlich–Schwoebel barrier is the descent's saddle less that of the terrace's hop. In an exchange the adatom takes the place of an atom of the edge, and pushes it out to the step's foot. Exchange on the terrace and along the foot isn't covered, though on some (100) faces it is the terrace's easier move.", "doubts": ["Some of these results are doubtful; see the notes after them."], "energies_eV": {"barrier for hopping on the terrace": {"r²SCAN+rVV10": 0.059, "PBEsol": 0.062, "RPBE": 0.04}, "barrier for hopping along the step's foot": {"r²SCAN+rVV10": 0.41, "PBEsol": 0.441, "RPBE": 0.397}, "barrier for descending by a hop": {"r²SCAN+rVV10": 0.386, "PBEsol": 0.418, "RPBE": 0.326}, "barrier for descending by exchange": {"r²SCAN+rVV10": 0.012, "PBEsol": 0.016, "RPBE": 0.0}, "adsorption energy at the step's foot": {"r²SCAN+rVV10": -3.625, "PBEsol": -3.839, "RPBE": -2.893}, "adsorption energy in the rearranged structure": {"r²SCAN+rVV10": -3.689}}, "agreement_between_methods": ["The barrier for hopping along the step's foot spans 0.044 eV among these 3 methods, or 11% of their mean size.", "The adsorption energy at the step's foot spans 0.946 eV among these 3 methods, or 27% of their mean size.", "Of descent by a hop and descent by exchange, descent by exchange is lower in r²SCAN+rVV10, PBEsol and RPBE.", "They agree on the sign of each energy that more than one of them gives."], "rates_per_second": {"about": "At 25, 100, 250 and 400 °C, for crossing one copy of that saddle from the site that its barrier counts from, by transition-state theory with no tunnelling or recrossing. Every method takes r²SCAN+rVV10's prefactors, which treat the adatom alone, on a held slab, as a quantum harmonic oscillator. The prefactors haven't been checked against measurements, and an error of 0.1 eV in a barrier changes a rate 49-fold at 25 °C and 5.6-fold at 400 °C.", "hopping on the terrace": {"prefactor": "2.7e12, 2.7e12, 2.7e12, 2.7e12 (from vibrations of 3.8, 3.8 and 6.7 THz at the site, and 5.3 and 6.7 THz across the saddle)", "note": "The barrier is under 3 kT from 25 °C in r²SCAN+rVV10, PBEsol and RPBE. The motion is then no longer by separate hops, and the rate is only a scale.", "r²SCAN+rVV10": "2.8e11, 4.4e11, 7.4e11, 9.9e11", "PBEsol": "2.5e11, 4.0e11, 6.9e11, 9.4e11", "RPBE": "5.8e11, 7.9e11, 1.1e12, 1.4e12", "fastest_over_slowest": "2.4, 2, 1.6, 1.5"}, "hopping along the step's foot": {"prefactor": "6.1e12, 6.1e12, 6.0e12, 6.0e12 (from vibrations of 5.1, 5.6 and 6.2 THz at the site, and 4.6 and 6.5 THz across the saddle)", "r²SCAN+rVV10": "7.2e5, 1.8e7, 6.7e8, 5.1e9", "PBEsol": "2.2e5, 6.7e6, 3.4e8, 3.0e9", "RPBE": "1.2e6, 2.6e7, 9.0e8, 6.4e9", "fastest_over_slowest": "5.5, 3.9, 2.7, 2.1"}, "descending by a hop": {"prefactor": "3.3e12, 3.3e12, 3.3e12, 3.3e12 (from vibrations of 3.8, 4.1 and 6.7 THz at the site, and 4.8 and 6.7 THz across the saddle)", "r²SCAN+rVV10": "9.8e5, 2.0e7, 6.2e8, 4.2e9", "PBEsol": "2.8e5, 7.4e6, 3.1e8, 2.4e9", "RPBE": "1.0e7, 1.3e8, 2.4e9, 1.2e10", "fastest_over_slowest": "36, 17, 7.7, 4.9"}, "descending by exchange": {"prefactor": "2.7e12, 2.7e12, 2.7e12, 2.7e12 (assumed to be that for hopping on the terrace, so these rates may be tenfold off or more)", "note": "The barrier is under 3 kT from 25 °C in r²SCAN+rVV10, PBEsol and RPBE. The motion is then no longer by separate hops, and the rate is only a scale.", "r²SCAN+rVV10": "1.7e12, 1.9e12, 2.1e12, 2.2e12", "PBEsol": "1.5e12, 1.7e12, 1.9e12, 2.1e12", "RPBE": "2.7e12, 2.7e12, 2.7e12, 2.7e12", "fastest_over_slowest": "1.9, 1.6, 1.4, 1.3"}}, "sites_and_saddles_in_r²SCAN+rVV10": {"terrace site": {"nearest_neighbours_A": "2 Ag at 2.55, 1 Ag at 2.56", "distance_beyond_the_edge's_row_A": -4.06, "height_over_the_edge's_row_A": 1.96, "most_displaced_atom_of_the_slab": "Ag, by 0.10 Å", "adatom's_Bader_charge_e": 0.82, "adatom's_Hirshfeld_moment_muB": 0.0, "change_in_the_work_function_eV": -0.1, "atoms_around_the_adatom_A": "Al 0.00 0.00 0.00; Ag 0.00 -2.06 -1.51; Ag 1.49 0.46 -2.02; Ag -1.50 0.46 -2.02; Ag 0.00 2.85 -2.43; Ag 2.87 -1.97 -1.48; Ag -2.87 -1.97 -1.48"}, "saddle on the terrace": {"energy_over_the_terrace_site_eV": 0.059, "nearest_neighbours_A": "2 Ag at 2.49, 1 Ag at 2.83", "distance_beyond_the_edge's_row_A": -3.56, "height_over_the_edge's_row_A": 1.92, "most_displaced_atom_of_the_slab": "Ag, by 0.22 Å", "adatom's_Bader_charge_e": 0.8, "adatom's_Hirshfeld_moment_muB": 0.0, "change_in_the_work_function_eV": -0.1, "adatom's_rough_share_of_the_motion_along_the_path": 0.89, "atoms_around_the_adatom_A": "Al 0.00 0.00 0.00; Ag -0.95 -1.64 -1.61; Ag 0.66 1.05 -2.16; Ag 1.96 -1.42 -1.47; Ag -2.21 0.91 -1.97; Ag 0.58 -3.92 -1.17; Ag 3.50 0.96 -2.06"}, "site at the brink": {"energy_over_the_terrace_site_eV": 0.006, "nearest_neighbours_A": "3 Ag at 2.55", "distance_beyond_the_edge's_row_A": -1.48, "height_over_the_edge's_row_A": 1.91, "most_displaced_atom_of_the_slab": "Ag, by 0.17 Å", "adatom's_Bader_charge_e": 0.81, "adatom's_Hirshfeld_moment_muB": 0.0, "change_in_the_work_function_eV": -0.07, "atoms_around_the_adatom_A": "Al 0.00 0.00 0.00; Ag 0.00 -2.00 -1.58; Ag 1.48 0.61 -1.98; Ag -1.49 0.60 -1.98; Ag 2.86 -1.81 -1.54; Ag -2.86 -1.81 -1.54; Ag 0.00 2.98 -2.44"}, "saddle of the descent by a hop": {"energy_over_the_terrace_site_eV": 0.392, "nearest_neighbours_A": "2 Ag at 2.49", "distance_beyond_the_edge's_row_A": 0.9, "height_over_the_edge's_row_A": 1.75, "most_displaced_atom_of_the_slab": "Ag, by 0.08 Å", "adatom's_Bader_charge_e": 0.79, "adatom's_Hirshfeld_moment_muB": 0.0, "change_in_the_work_function_eV": -0.1, "adatom's_rough_share_of_the_motion_along_the_path": 0.97, "atoms_around_the_adatom_A": "Al 0.00 0.00 0.00; Ag -1.52 0.52 -1.90; Ag 1.52 0.52 -1.90; Ag 0.00 2.92 -2.25; Ag -1.44 -1.68 -3.68; Ag 1.45 -1.68 -3.68; Ag 0.00 0.77 -4.28"}, "saddle of the descent by exchange": {"energy_over_the_terrace_site_eV": 0.018, "nearest_neighbours_A": "2 Ag at 2.49, 1 Ag at 2.66", "distance_beyond_the_edge's_row_A": -1.21, "height_over_the_edge's_row_A": 1.76, "most_displaced_atom_of_the_slab": "Ag, by 0.44 Å", "adatom's_Bader_charge_e": 0.85, "adatom's_Hirshfeld_moment_muB": 0.0, "change_in_the_work_function_eV": -0.05, "adatom's_rough_share_of_the_motion_along_the_path": 0.55, "atoms_around_the_adatom_A": "Al 0.00 0.00 0.00; Ag 0.47 -1.95 -1.48; Ag -1.17 1.02 -1.95; Ag 1.75 0.85 -1.81; Ag -2.39 -1.43 -1.38; Ag 3.26 -1.53 -1.44; Ag 0.35 3.31 -2.36; Ag -1.06 -1.29 -3.84"}, "site at the step's foot": {"nearest_neighbours_A": "2 Ag at 2.60, 2 Ag at 2.65, 1 Ag at 2.72", "distance_beyond_the_edge's_row_A": 2.3, "height_over_the_edge's_row_A": -0.25, "most_displaced_atom_of_the_slab": "Ag, by 0.13 Å", "adatom's_Bader_charge_e": 0.94, "adatom's_Hirshfeld_moment_muB": 0.0, "change_in_the_work_function_eV": 0.05, "atoms_around_the_adatom_A": "Al 0.00 0.00 0.00; Ag -1.53 0.07 -2.09; Ag 1.54 0.07 -2.09; Ag -1.45 2.22 -0.14; Ag 1.45 2.22 -0.14; Ag 0.00 -2.29 -1.46; Ag 0.00 2.53 -2.59; Ag -2.89 -2.37 -1.56; Ag 2.89 -2.37 -1.56"}, "saddle along the step's foot": {"energy_over_the_terrace_site_eV": -0.353, "nearest_neighbours_A": "1 Ag at 2.52, 1 Ag at 2.68, 2 Ag at 2.77", "distance_beyond_the_edge's_row_A": 2.91, "height_over_the_edge's_row_A": -0.2, "most_displaced_atom_of_the_slab": "Ag, by 0.25 Å", "adatom's_Bader_charge_e": 0.76, "adatom's_Hirshfeld_moment_muB": 0.0, "change_in_the_work_function_eV": 0.04, "adatom's_rough_share_of_the_motion_along_the_path": 0.94, "atoms_around_the_adatom_A": "Al 0.00 0.00 0.00; Ag 0.00 0.70 -2.42; Ag 0.00 2.66 -0.32; Ag -1.42 -1.74 -1.62; Ag 1.42 -1.74 -1.62; Ag -2.88 0.66 -2.16; Ag 2.88 0.66 -2.17; Ag -2.87 2.83 -0.35; Ag 2.88 2.83 -0.35"}, "rearranged structure": {"energy_over_the_terrace_site_eV": -0.827, "nearest_neighbours_A": "1 Ag at 2.68, 2 Ag at 2.74, 2 Ag at 2.77, 1 Ag at 2.81, 1 Ag at 2.84, 1 Ag at 2.87", "distance_beyond_the_edge's_row_A": -0.03, "height_over_the_edge's_row_A": -0.07, "most_displaced_atom_of_the_slab": "Ag, by 2.66 Å, with its neighbours 1 Al at 2.68, 1 Ag at 2.70, 2 Ag at 2.79, 1 Ag at 2.90 Å", "adatom's_Bader_charge_e": 0.96, "adatom's_Hirshfeld_moment_muB": 0.0, "change_in_the_work_function_eV": -0.01, "atoms_around_the_adatom_A": "Al 0.00 0.00 0.00; Ag 1.27 -2.31 0.51; Ag -1.44 0.23 -2.32; Ag 1.43 0.23 -2.33; Ag -1.42 2.35 -0.30; Ag 1.41 2.36 -0.32; Ag -2.81 -0.05 0.08; Ag 2.84 -0.03 0.12; Ag -0.11 -2.22 -1.81; Ag -0.01 2.71 -2.79; Ag 2.91 -2.24 -1.75; Ag -2.94 -2.24 -1.73"}}, "clean_surface": {"work_function_eV": {"r²SCAN+rVV10": 4.37, "PBEsol": 4.47, "RPBE": 4.13}}, "free_atom": {"moment_muB": {"r²SCAN+rVV10": 1.0, "PBEsol": 1.0, "RPBE": 1.0}}, "notes_on_the_results": {"doubts": ["The search met a structure in which the atom has gone beneath the surface, or displaced or reacted with its atoms, and which is 0.06 eV lower in r²SCAN+rVV10 and 0.18 eV lower in RPBE. So any barriers are those of a metastable adatom. In r²SCAN+rVV10 that structure is the exchange's end."]}, "run_times": ["r²SCAN+rVV10 relaxation of a bulk metal in the DFT code (1 atoms): 8 s on 8 vCPUs (AMD EPYC).", "r²SCAN+rVV10 relaxation of a clean slab (80 atoms): 582 s on 16 vCPUs (AMD EPYC).", "search for sites and paths on the learned potential PET-MAD-S v1.6.0 (81 atoms): 259 s on 8 vCPUs (Intel Xeon).", "r²SCAN+rVV10 single points that steer the search in the DFT code, 5 runs (81 atoms): 9 to 17 s each on one H100.", "search for sites and paths on the learned potential PET-MAD-S v1.6.0, corrected to the DFT points so far, 8 runs (81 atoms): 260 to 761 s each on 8 vCPUs (AMD EPYC, Intel Xeon).", "r²SCAN+rVV10 points that settle a minimum, and its search for lower states, in the DFT code, 6 runs (81 atoms): 41 to 52 s each on one H100.", "r²SCAN+rVV10 points that settle a saddle, and its search for lower states, in the DFT code, 4 runs (81 atoms): 45 to 55 s each on one H100.", "r²SCAN+rVV10 single point of a clean slab, with the search for lower states, in the DFT code (80 atoms): 479 s on 16 vCPUs (AMD EPYC).", "r²SCAN+rVV10 states of a free atom in the DFT code (1 atoms): 222 s on 8 vCPUs (AMD EPYC).", "r²SCAN+rVV10 single points for the adatom's vibrations in the DFT code, 6 runs (81 atoms): 23 to 28 s each on one H100.", "PBEsol relaxation of a bulk metal in the DFT code (1 atoms): 8 s on 8 vCPUs (AMD EPYC).", "PBEsol relaxation of a clean slab, 2 runs (80 atoms): 45 to 281 s each on 16 vCPUs (AMD EPYC).", "PBEsol single point of a clean slab, with the search for lower states, in the DFT code (80 atoms): 314 s on 16 vCPUs (AMD EPYC).", "PBEsol states of a free atom in the DFT code (1 atoms): 65 s on 8 vCPUs (AMD EPYC).", "PBEsol points that settle a minimum, and its search for lower states, in the DFT code, 3 runs (81 atoms): 32 to 34 s each on one H100.", "PBEsol points that settle a saddle, and its search for lower states, in the DFT code, 4 runs (81 atoms): 32 to 73 s each on one H100.", "RPBE relaxation of a bulk metal in the DFT code (1 atoms): 8 s on 8 vCPUs (AMD EPYC).", "RPBE relaxation of a clean slab, 2 runs (80 atoms): 29 to 292 s each on 16 vCPUs (AMD EPYC).", "RPBE single point of a clean slab, with the search for lower states, in the DFT code (80 atoms): 360 s on 16 vCPUs (AMD EPYC).", "RPBE states of a free atom in the DFT code (1 atoms): 41 s on 8 vCPUs (AMD EPYC).", "RPBE points that settle a minimum, and its search for lower states, in the DFT code, 5 runs (81 atoms): 30 to 40 s each on one H100.", "RPBE points that settle a saddle, and its search for lower states, in the DFT code, 5 runs (81 atoms): 33 to 50 s each on one H100.", "RPBE single points that steer the search in the DFT code, 3 runs (81 atoms): 9 to 20 s each on one H100."]}